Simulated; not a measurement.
{"formula": "CsAgCl3", "space_group": "I4/mmm", "property": "orbital make-up of the electronic states", "method": {"name": "r²SCAN+rVV10, with Löwdin's projections of the states", "program": "our DFT code", "known_error": "In our tests on 61 crystals, our DFT code and VASP agreed within 0.05 eV on a centre and 1 point on a share nine times in ten, but another choice of orbitals often changes a share by 10 to 60% of itself, and typically moves a centre by 0.1 eV, or by 0.3 for an early metal's d and 0.7 for a metal's p."}, "notes": ["Our DFT code projects the states on free atoms' orbitals, made orthogonal by Löwdin's method, and our own script averages over energy, so counts and shares are approximate.", "A shell's centre is the mean energy of the middle 80% of its filled states, over all its element's atoms, and its marks are the means around their 10% and 90% points. Its count includes its share of the bonds, so a formally empty shell has one too.", "Energies are from the Fermi level, and states are counted down to −12 eV, or −17 for Cs 5p and Cl 3p. A shell may have gaps between its marks, so its centre is a mean and needn't be a level. Weight in a distant band can pull a mark far out, and the centre too.", "Densities of states are of both spins, and are converged to about 5%, except beside narrow peaks and in dips. Those at the Fermi level are averaged over about 0.1 eV, so beside a steep edge they take in its tail.", "The empty d shell of Cs isn't projected on, though those of Ca, Sr and Ba are. So the other atoms' figures take in part of that weight, and can read up to about a fifth higher than they would beside one of those three.", "The rest of the states lies in shells that aren't named, such as most elements' outer s, or in no orbital, as between the atoms. Most metals' empty p shells aren't projected on, so their neighbours' counts and shares take in part of that weight.", "These states are calculated without spin–orbit coupling, which would split Cs 5p."], "caution": "The crystal's structure or ground state is in some doubt; see the notes after the results.", "structure": {"cell": {"a": 7.201, "c": 10.354}, "sites": [["Cs", "4d", 0, 0.5, 0.25], ["Ag", "2a", 0, 0, 0], ["Ag", "2b", 0, 0, 0.5], ["Cl", "4e", 0, 0, 0.2354], ["Cl", "8h", 0.2575, 0.2575, 0]], "relaxed_in": "r²SCAN+rVV10", "starting_structure": "a measured one from the Crystallography Open Database"}, "values": {"filled_shells": {"Cs 5p": {"electrons_per_atom": 6.0, "centre_eV": -6.73, "lower_mark_eV": -6.8, "upper_mark_eV": -6.2}, "Ag 4d": {"electrons_per_atom": 9.5, "centre_eV": -3.65, "lower_mark_eV": -5.1, "upper_mark_eV": -1.6}, "Cl 3p": {"electrons_per_atom": 5.6, "centre_eV": -2.34, "lower_mark_eV": -4.8, "upper_mark_eV": -1.3}}, "states_at_the_fermi_level_per_eV_per_atom": 0.18, "mean_states_per_eV_per_atom_in_ranges_from_the_fermi_level": {"−1.5 to 0 eV": 0.58, "−0.3 to 0 eV": 0.11, "0 to 0.3 eV": 0.29, "0 to 1.5 eV": 0.13}, "shares_at_the_fermi_level_percent": {"Cl 3p": 63, "Ag 4d": 34, "the rest": 3}, "states_at_the_fermi_level_per_eV_per_atom_of_its_element": {"Ag 4d": 0.31, "Cl 3p": 0.19}}, "ground_state": {"method": "r²SCAN+rVV10", "program": "our DFT code", "energy_above_hull_meV_per_atom": 0, "magnetic_order": "none"}, "notes_on_the_results": {"notes": ["Within 1.5 eV of the Fermi level the density of states, per eV and atom and averaged over about 0.1 eV, is highest (2.59) at the lower end of that range. Within 1.5 eV of the Fermi level it is lowest (0.000) at the upper end of that range.", "The remaining notes are on the crystal's structure and ground state.", "Only estimates put some other structures of this formula higher, so one may still be lower. They rest on stored DFT results in our DFT code's r²SCAN, shifted by a fit to the scale of our DFT code's r²SCAN+rVV10. Only the shift depends on structures that a learned potential relaxed.", "By the formula's charges, there are holes on its Ag or its anions, which r²SCAN+rVV10 may spread too far. So the real crystal may have moments or a gap, as most other salts with such holes do in our calculations."]}, "run_times": {"this_property": ["Our DFT code, r²SCAN+rVV10 single point with density of states (10 atoms, 7×7×7 k-mesh, 13×13×13 k-mesh for the density of states): 23 s on 16 vCPUs (AMD EPYC)."]}}